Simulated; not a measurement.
{"formula": "SrBe6ON4", "space_group": "C2/c", "property": "refractive index and optical absorption", "method": {"name": "r²SCAN by independent particles, moved to HSE06's gap, without excitons, local fields, phonons or spin–orbit coupling", "program": "dft", "known_error": "In our tests on 54 crystals with direct gaps over 1.2 eV, it missed the refractive index measured below the gap by 3% on average, while Abbe numbers were about a quarter too high, and absorption near the edge was often only half the measured."}, "notes": ["The remaining notes are on the crystal's structure and ground state.", "The gap in r²SCAN is typically 20 to 30% too narrow, by our tests."], "values": {"refractive_index_at_long_wavelengths": 2.0, "electronic_permittivity": 4.01, "refractive_index_at_589_nm": 2.03, "refractive_index_at_589_nm_by_polarisation": {"along c": 2.02, "along b": 2.02, "along a": 2.06}, "birefringence_at_long_wavelengths": 0.041, "birefringence_at_589_nm": 0.046, "abbe_number": 47, "onset_of_direct_absorption_at_1_per_μm_eV": 5.3, "onset_above_band_gap_eV": 0.78, "onset_of_direct_absorption_at_10_per_μm_eV": 5.92, "direct_absorption_at_589_nm_per_μm": 0, "efficiency_of_an_ideal_solar_cell_0.5_μm_thick_by_direct_absorption_percent": 0.0}, "structure": {"cell": {"a": 13.894, "b": 5.752, "c": 4.979, "beta": 90.21}, "sites": [["Sr", "4e", 0, 0.2046, 0.25], ["Be", "8f", 0.1123, 0.3607, 0.7461], ["Be", "8f", 0.1963, 0.1092, 0.9369], ["Be", "8f", 0.2036, 0.3611, 0.3952], ["O", "4e", 0, 0.6586, 0.25], ["N", "8f", 0.1674, 0.3877, 0.0666], ["N", "8f", 0.1694, 0.1346, 0.5981]], "relaxed_in": "r²SCAN", "starting_structure": "a calculated one from the Open Quantum Materials Database"}, "ground_state": {"method": "r²SCAN", "program": "dft", "energy_above_hull_meV_per_atom": 0, "magnetic_order": "none"}, "notes_on_the_results": {"notes": ["Every transition is moved up by 0.69 eV, which makes the least direct gap 4.61 eV, as in HSE06. The band gap in HSE06 is 4.51 eV, and without phonons nothing is absorbed between the two.", "The transition across r²SCAN's least direct gap, at Γ, is forbidden or nearly so: its Kane energy 2|p|²/m is under 0.01 eV. The first transition at that point whose mean Kane energy is 1 eV or more lies 1.17 eV higher.", "Direct absorption that is under 1 per μm, but can still matter in a thick piece, begins at the least direct gap of 4.61 eV.", "Some polarisation reaches 1 per μm at 5.14 eV, and at 5.40 eV all of them do, a spread of 0.26 eV. The first polarisation lies at 19° from a and the last along b, 90° apart.", "Up to 12 eV, the mean ε₂, smoothed by 0.1 eV, has a peak of 5.3 at 8.7 eV.", "The onsets share the error of HSE06's gap. In our tests on crystals other than halides to which it gave 4 to 6 eV, HSE06 missed 14 measured band gaps by 0.4 eV on average, nearly always too narrow, and 28 edges of absorption by as much, either way."]}, "run_times": {"this_property": ["HSE06 single point with band energies (24 atoms, 36 k-points, bands at 3 k-points): 9 s on 16 vCPUs (AMD EPYC).", "r²SCAN single point with independent-particle optics (24 atoms, 90 k-points, 111 bands, k·p interpolation between the k-points): 1.7 min on 4 vCPUs (Intel Xeon).", "r²SCAN single point with independent-particle optics (24 atoms, 90 k-points, 1 k-point for the optics, 45 empty bands): 26 s on 4 vCPUs (Intel Xeon).", "Together these used 11 vCPU-minutes."]}}